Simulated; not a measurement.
{"formula": "Hf2CrZn", "space_group": "P4/mmm", "property": "Bader charges", "method": {"name": "r²SCAN, with Bader's analysis of the density", "program": "our DFT code", "known_error": "In our tests on over 100 crystals, our DFT code's and VASP's mean charges of an element differed by 0.01 e in the median, and by about 0.3 e at most, in perchlorates, where our DFT code's match a calculation with all the electrons."}, "notes": ["A Bader charge is not an oxidation state: in a salt it's usually smaller, and in an alloy it also counts how the atoms share the space.", "Our own script averages the atoms' charges, and gives any maximum of the density on a bond between two like atoms of a non-metal or metalloid to those atoms.", "Electrons between the atoms, as in an electride, count as an atom's unless the density has a maximum there.", "The values leave out spin–orbit coupling.", "The remaining notes are on the crystal's structure and ground state.", "r²SCAN puts the magnetic metals Cr, Fe and Co too low in energy beside many of their compounds, so one that has been made can seem unstable, most of all where that element is among its competing phases.", "r²SCAN can give a metal moments that are too large, or that the real one lacks, and can choose the wrong order."], "structure": {"cell": {"a": 3.23, "c": 6.754}, "sites": [["Hf", "2g", 0, 0, 0.2444], ["Cr", "1c", 0.5, 0.5, 0], ["Zn", "1d", 0.5, 0.5, 0.5]], "relaxed_in": "r²SCAN", "starting_structure": "a calculated one from the Alexandria database"}, "values": {"mean_charges_e": {"Hf": 0.99, "Cr": -0.87, "Zn": -1.11}, "mean_basin_volumes_Å3": {"Hf": 16.5, "Cr": 18.2, "Zn": 19.2}}, "ground_state": {"method": "r²SCAN", "program": "our DFT code", "energy_above_hull_meV_per_atom": 91, "magnetic_order": "ferromagnetic"}, "run_times": {"this_property": ["Our DFT code, r²SCAN single point with Bader charges (4 atoms, 3,072 k-points, spin-polarised): 2.7 min on 4 vCPUs (Intel Xeon)."]}}